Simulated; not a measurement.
{"formula": "Mn3Pd2Au4", "space_group": "P-1", "property": "Mössbauer parameters", "of": {"nucleus": "197Au"}, "method": {"name": "r²SCAN", "program": "dft", "known_error": "Those of linear gold(I) were 11 to 38% too small, and those of square-planar gold(III) up to 1.9 mm/s off, most of all where the measured one is near zero. These runs use the DFT code's usual PAW data, as the ground state did."}, "notes": ["The hyperfine field rests on the calculated magnetic order, leaves out its orbital and dipolar parts, which can be as large, and isn't given as a value. It has hardly been tested at this nucleus, and may be several times off.", "Spin–orbit coupling is left out, which can move the gradients at and beside Au. In our tests it moved some heavy elements' by next to nothing, and Bi's in Bi₂Se₃ by over half.", "The gradients are those of the magnetic state, whose order, uneven filling of the orbitals or slight distortion can give a site a gradient or an asymmetry that the structure's symmetry forbids.", "Where the asymmetry is near 1, the signs and Vzz's axis say little.", "The remaining notes are on the crystal's structure and ground state.", "r²SCAN can give a metal moments that are too large, or that the real one lacks, and can choose the wrong order.", "r²SCAN's large moments on Mn made several metals' volumes over 5% too large in our tests."], "caution": "The crystal's structure or ground state is in some doubt; see the notes after the results.", "structure": {"cell": {"a": 4.871, "b": 7.586, "c": 8.434, "alpha": 71.84, "beta": 83.83, "gamma": 80.12}, "sites": [["Mn", "2i", 0.0466, 0.1938, 0.4497], ["Mn", "2i", 0.2893, 0.1266, 0.8937], ["Mn", "2i", 0.3843, 0.5252, 0.7862], ["Pd", "2i", 0.1453, 0.9748, 0.2235], ["Pd", "2i", 0.2675, 0.7533, 0.003], ["Au", "2i", 0.0595, 0.5857, 0.3256], ["Au", "2i", 0.1807, 0.356, 0.1097], ["Au", "2i", 0.3984, 0.9096, 0.667], ["Au", "2i", 0.4914, 0.3037, 0.5615]], "relaxed_in": "r²SCAN", "starting_structure": "a calculated one from the Alexandria database"}, "values": {"sites": {"Au1": {"isomer_shift_mm_per_s": null, "quadrupole_splitting_mm_per_s": 0.81, "Vzz_1e21_V_per_m2": 6.88, "asymmetry": 0.85, "Vzz_axis": "at 76° to its shortest bond (to Pd)", "contact_hyperfine_field_T": null}, "Au2": {"isomer_shift_mm_per_s": null, "quadrupole_splitting_mm_per_s": -1.0, "Vzz_1e21_V_per_m2": -8.56, "asymmetry": 0.8, "Vzz_axis": "at 72° to its shortest bond (to Mn)", "contact_hyperfine_field_T": null}, "Au3": {"isomer_shift_mm_per_s": null, "quadrupole_splitting_mm_per_s": -0.75, "Vzz_1e21_V_per_m2": -6.9, "asymmetry": 0.43, "Vzz_axis": "at 24° to its shortest bond (to Pd)", "contact_hyperfine_field_T": null}, "Au4": {"isomer_shift_mm_per_s": null, "quadrupole_splitting_mm_per_s": 0.98, "Vzz_1e21_V_per_m2": 8.01, "asymmetry": 1.0, "contact_hyperfine_field_T": null}}}, "ground_state": {"method": "r²SCAN", "program": "dft", "energy_above_hull_meV_per_atom": 45, "magnetic_order": "antiferromagnetic"}, "notes_on_the_results": {"notes": ["The parameters are for atoms at rest. Velocities are for the γ ray of 77.3 keV. The splitting has the sign of eQVzz, for the ground level's tabulated quadrupole moment Q of +547 mb (Stone, IAEA, INDC(NDS)-0833, 2021). A site's number counts its element's sites in the structure's order.", "At Au1 the isomer shift comes out as +2.27 mm/s.", "At Au1 the calculation gives a contact hyperfine field of size 61.0 T.", "At Au2 the isomer shift comes out as +2.36 mm/s.", "At Au2 the calculation gives a contact hyperfine field of size 96.7 T.", "At Au3 the isomer shift comes out as +2.28 mm/s.", "At Au3 the calculation gives a contact hyperfine field of size 20.4 T.", "At Au4 the isomer shift comes out as +2.10 mm/s.", "At Au4 the asymmetry is so near 1 that the quadrupole splitting and Vzz have no sign.", "At Au4 the calculation gives a contact hyperfine field of size 61.8 T.", "By Löwdin's projections in the DFT code, Au2's d orbitals hold 9.73 electrons, and dxy + dx²−y² − (dxz + dyz)/2 − dz² is 0.00, with z along the axis of Vzz; Au3's d orbitals hold 9.71 electrons, and dxy + dx²−y² − (dxz + dyz)/2 − dz² is 0.00, with z along the axis of Vzz; Au4's d orbitals hold 9.73 electrons, and dxy + dx²−y² − (dxz + dyz)/2 − dz² is 0.00, with z along the axis of Vzz. These counts move charge from anions to cations, so they compare only between sites with like neighbours, and to about 0.03 electron. A positive imbalance makes Vzz more positive, but uneven p orbitals, which aren't counted, often outweigh it.", "The isomer shift is against a source in Pt, from the density at the nucleus by a straight line that is fitted to the measured shifts of 12 sites. It misses those by nearly a fifth of their range, so the shift isn't given as a value.", "The remaining notes are on the crystal's structure and ground state.", "The crystal's relaxation began in space group C2/c with 18 atoms in the primitive cell, and didn't keep that symmetry.", "Against the structure on which the magnetic orders were first compared, the lowest one's relaxation strains the crystal by up to 7.1% and shifts atoms by up to 0.29 Å."]}, "run_times": {"this_property": ["r²SCAN single point with electric field gradients (36 atoms, 198 k-points, spin-polarised): 5.4 min on 60 vCPUs (Intel Xeon).", "r²SCAN single point with electric field gradients on a coarser k-mesh as a check (36 atoms, 126 k-points, spin-polarised): 10 min on 16 vCPUs (Intel Xeon).", "r²SCAN single point (36 atoms, 144 k-points, spin-polarised): 39 min on 16 vCPUs (Intel Xeon).", "Together these used 19 vCPU-hours."]}}